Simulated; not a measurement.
{"material": "amorphous SiO₂/largely crystalline HfO₂ with an oxide layer of 75% Rb and 25% Y", "family": "dipole layers between amorphous silica and largely crystalline hafnia", "design": {"dopant": "Rb", "codopant": "Y", "share": 25}, "added_cations_1e14_per_cm2": {"Rb": 5.44, "Y": 1.81}, "method": "Learned potentials made this structure. NEP89 quenched the two films, and PET-MAD relaxed them, and then, with every mass set to 25 u, melted the middle of the stack at 5000 K, held it at 3200 K for 4.5 ps, cooled it to 1400 K in 9 ps and then to 100 K, and relaxed it. r²SCAN at 500 eV (PAW, Γ point, dipole correction) then relaxed it for up to 12 steps, towards 0.12 eV/Å. Atoms tagged 0 stayed where the potentials put them, and those tagged 2 moved as one body. The undoped stacks' and crystalline oxides' values were calculated beforehand in the DFT code, with the same PAW files. A threshold shift is the vacuum step of a blank, which is the same stack with a layer of HfO₂, less this stack's.", "check_against_measurements": "This method missed its check: for six elements, differences between mean shifts were 0.32 V off, where 0.25 was allowed and predicting no change gives 0.44. That supports a large change's direction, and not its size. The other quantities are unchecked. No measured shift was compared for Rb. Measured with Y alone, in other stacks: −0.14 V for 0.1 nm of its oxide, and −0.22 V for 0.7 nm (Zheng et al., IEEE Transactions on Electron Devices, 2022).", "limits": "There is no silicon channel, gate metal or fixed charge, and the layer was put at the interface by hand. The potentials have no explicit long-range electrostatics. PET-MAD's energies favour large dipoles more than r²SCAN's do, so it probably exaggerates differences between layers. The slab's free faces can set its gap. The melt's height is fixed by an assumed volume for each oxide, which the added thickness mostly repeats.", "note": "This is one small glass. Its step scatters from glass to glass by 0.6 to 1.2 V, depending on the layer, so only the mean of many is a prediction. A state's shares are as the DFT code divides it among the atoms, and another division would give other shares.", "zero_of_the_shifts": "The blank only adds HfO₂ to HfO₂, which should shift nothing, yet its vacuum step lies 0.26 ± 0.05 V from that of the stack with no layer, for an unknown cause. So the zero of these shifts is unsure by about that much, and those from the blank were mostly more negative than the measured ones.", "threshold_shift_of_all_cells_V": {"mean": -1.668, "standard_error": 0.107, "cells": 122, "mean_from_the_stack_with_no_layer": -1.406}, "r2SCAN": {"vacuum_step_hafnia_less_silica_eV": 1.534, "slab_gap_eV": 2.903, "highest_filled_state_shares": {"O": 0.95, "Si": 0.0, "Hf": 0.04, "Rb": 0.0, "Y": 0.0}, "lowest_empty_state_shares": {"O": 0.72, "Si": 0.23, "Hf": 0.0, "Rb": 0.05, "Y": 0.0}, "threshold_shift_V": -3.43, "largest_force_left_eV_per_angstrom": 0.356, "dopants": {"Rb": {"effective_coordination_number": 6.27, "oxygen_bond_angstrom": 2.948, "share_of_its_oxygens_on_Si": 0.71, "share_of_its_oxygens_on_Hf": 0.29}, "Y": {"effective_coordination_number": 4.33, "oxygen_bond_angstrom": 2.195, "share_of_its_oxygens_on_Si": 0.44, "share_of_its_oxygens_on_Hf": 0.56}}, "Si_O_Si_bridges": 46, "oxygens_on_one_Si": 5, "O_O_bonds": 0}, "structure_from_the_learned_potentials": {"cell_angstrom": [10.5, 10.5, 29.0], "elements": "O O O O Si Si O Si Si Si Si O O Si O O O O Si O O O Si O O O Si Si O Si Si Si Si O O O O Si O O O Si O Si O O O O Si O O O O O O Si Si O Si O O O O O Si O O O O Si O O Hf O O O O O O O O O O O O O O Hf O Hf O Hf O O Hf O O O O O Hf Hf O Hf O O O O O Hf O Hf Hf Hf O Hf O Hf O Hf O O O O O O Hf Hf Hf O Hf O O O Hf Hf Hf O O O O Hf Hf O Rb O Y Rb Rb O O Rb Rb O O Rb Y O", "tags": "11100110101111110100100100100100010101110111101110000011010011101010010111211112112221122211221212112121222222211222121212121112221211212112111211111111111111", "positions_angstrom": [[0.339, 5.925, 13.43], [2.544, 7.077, 12.838], [9.619, 4.27, 15.045], [1.158, 9.436, 7.154], [10.282, 9.322, 7.961], [6.559, 6.531, 12.585], [3.784, 9.367, 12.716], [3.871, 9.848, 6.469], [0.093, 4.275, 13.766], [7.702, 5.45, 6.42], [3.49, 0.371, 9.238], [4.057, 7.358, 10.692], [8.99, 9.568, 11.842], [8.45, 9.036, 13.319], [5.382, 1.034, 12.662], [10.238, 1.83, 10.901], [6.388, 6.367, 6.221], [1.983, 0.782, 9.54], [8.786, 3.986, 8.813], [4.925, 8.612, 6.299], [10.286, 4.488, 9.17], [4.45, 1.598, 8.79], [5.206, 7.167, 6.982], [1.014, 10.448, 11.707], [5.641, 7.363, 8.547], [8.546, 9.056, 5.381], [3.872, 7.787, 12.266], [4.771, 2.083, 7.277], [7.656, 3.997, 5.686], [1.287, 4.472, 9.788], [1.164, 9.407, 5.543], [3.706, 4.853, 7.877], [9.131, 0.048, 5.784], [4.708, 5.078, 9.212], [3.899, 6.18, 6.941], [8.189, 3.39, 10.197], [9.299, 10.493, 7.413], [9.022, 2.736, 11.486], [7.865, 1.802, 12.167], [6.748, 5.126, 13.276], [9.624, 7.906, 7.5], [10.457, 9.361, 11.179], [1.436, 5.554, 10.99], [6.884, 1.246, 13.368], [4.388, 10.296, 10.468], [0.422, 7.996, 5.135], [1.803, 3.095, 10.452], [6.399, 6.321, 10.94], [5.213, 6.522, 9.859], [3.931, 3.467, 7.045], [6.352, 2.299, 7.145], [4.395, 0.877, 6.234], [0.125, 0.099, 5.077], [2.744, 9.601, 5.284], [9.564, 8.82, 14.426], [1.415, 1.475, 10.944], [9.46, 7.758, 5.864], [0.409, 7.864, 11.562], [7.792, 2.586, 6.491], [8.871, 6.288, 5.644], [9.605, 3.844, 12.471], [7.402, 10.243, 13.765], [7.63, 7.674, 12.948], [8.246, 1.367, 5.502], [4.103, 0.299, 11.987], [8.867, 2.793, 7.702], [1.435, 3.442, 13.837], [2.251, 5.004, 8.576], [7.91, 5.144, 8.026], [1.128, 6.582, 12.188], [3.472, 9.816, 8.057], [10.282, 9.42, 9.556], [1.722, 2.456, 18.735], [8.247, 7.748, 18.274], [1.38, 9.443, 23.92], [0.408, 7.605, 18.055], [0.32, 5.942, 19.934], [5.771, 3.973, 18.143], [3.074, 5.917, 20.204], [6.622, 5.945, 23.923], [3.052, 9.495, 20.206], [0.566, 4.092, 18.227], [1.694, 7.693, 22.103], [9.438, 9.448, 23.87], [9.434, 5.952, 23.878], [8.288, 0.682, 18.3], [0.3, 2.438, 20.152], [5.475, 0.695, 23.492], [4.225, 4.202, 21.91], [8.067, 5.948, 22.401], [5.827, 0.666, 18.256], [4.392, 7.702, 19.771], [4.224, 0.695, 21.905], [6.95, 4.197, 22.107], [6.998, 5.962, 18.325], [6.949, 0.696, 22.107], [3.048, 4.112, 18.274], [4.18, 5.955, 23.868], [8.263, 4.112, 18.215], [0.527, 0.86, 18.141], [5.478, 4.197, 23.495], [4.384, 0.663, 19.78], [6.948, 7.697, 22.11], [4.443, 4.2, 19.743], [1.698, 0.695, 22.103], [9.477, 0.697, 21.917], [9.436, 2.446, 23.872], [6.623, 9.447, 23.923], [1.695, 4.199, 22.097], [2.812, 9.444, 22.387], [4.181, 9.448, 23.86], [9.71, 0.685, 19.767], [1.766, 9.5, 18.34], [0.232, 0.695, 23.498], [9.476, 4.199, 21.918], [5.474, 7.696, 23.496], [5.76, 7.883, 18.193], [0.233, 4.196, 23.499], [2.99, 7.739, 18.34], [0.23, 7.694, 23.501], [8.314, 9.45, 20.284], [1.379, 5.942, 23.921], [5.578, 9.457, 20.166], [1.379, 2.449, 23.914], [5.556, 5.938, 19.796], [1.853, 6.095, 16.398], [6.957, 2.411, 18.736], [2.815, 5.946, 22.39], [8.065, 9.447, 22.399], [4.182, 2.447, 23.859], [9.654, 4.225, 19.74], [6.623, 2.446, 23.919], [5.553, 2.418, 20.15], [0.302, 9.433, 19.821], [8.067, 2.446, 22.398], [9.666, 7.645, 19.734], [2.814, 2.448, 22.385], [3.048, 2.427, 20.275], [8.292, 2.446, 20.266], [9.477, 7.694, 21.917], [8.306, 5.926, 20.18], [1.776, 5.899, 18.411], [6.982, 9.453, 18.748], [4.224, 7.695, 21.907], [1.928, 0.691, 14.508], [3.022, 0.754, 18.244], [0.411, 7.566, 15.876], [7.342, 0.27, 9.672], [3.587, 4.227, 15.654], [2.908, 1.403, 11.937], [6.846, 2.252, 14.6], [4.021, 3.945, 12.052], [4.377, 7.858, 15.895], [5.103, 7.144, 13.084], [6.753, 5.876, 16.364], [9.396, 1.036, 15.882], [7.514, 4.361, 15.14], [1.603, 9.269, 16.334]]}, "structure_after_r2SCAN": {"cell_angstrom": [10.5, 10.5, 29.0], "elements": "O O O O Si Si O Si Si Si Si O O Si O O O O Si O O O Si O O O Si Si O Si Si Si Si O O O O Si O O O Si O Si O O O O Si O O O O O O Si Si O Si O O O O O Si O O O O Si O O Hf O O O O O O O O O O O O O O Hf O Hf O Hf O O Hf O O O O O Hf Hf O Hf O O O O O Hf O Hf Hf Hf O Hf O Hf O Hf O O O O O O Hf Hf Hf O Hf O O O Hf Hf Hf O O O O Hf Hf O Rb O Y Rb Rb O O Rb Rb O O Rb Y O", "tags": "11100110101111110100100100100100010101110111101110000011010011101010010111211112112221122211221212112121222222211222121212121112221211212112111211111111111111", "positions_angstrom": [[0.268, 5.928, 13.331], [2.427, 7.162, 12.734], [9.367, 4.716, 15.017], [1.158, 9.436, 7.154], [10.282, 9.322, 7.961], [6.42, 6.329, 12.594], [3.811, 9.33, 12.719], [3.871, 9.848, 6.469], [-0.133, 4.355, 13.819], [7.702, 5.45, 6.42], [3.446, 0.388, 9.241], [4.04, 7.38, 10.636], [8.828, 9.487, 11.692], [8.203, 8.932, 13.127], [5.22, 1.134, 12.649], [10.182, 1.865, 10.986], [6.388, 6.367, 6.221], [1.934, 0.766, 9.556], [8.786, 3.986, 8.813], [4.925, 8.612, 6.299], [10.287, 4.482, 9.136], [4.45, 1.598, 8.79], [5.206, 7.167, 6.982], [0.89, 10.388, 11.69], [5.641, 7.363, 8.547], [8.546, 9.056, 5.381], [3.824, 7.76, 12.222], [4.771, 2.083, 7.277], [7.656, 3.997, 5.686], [1.283, 4.437, 9.772], [1.164, 9.407, 5.543], [3.706, 4.853, 7.877], [9.131, 0.048, 5.784], [4.71, 5.056, 9.173], [3.899, 6.18, 6.941], [8.167, 3.396, 10.181], [9.299, 10.493, 7.413], [8.919, 2.742, 11.522], [7.742, 1.768, 12.105], [6.627, 4.952, 13.309], [9.624, 7.906, 7.5], [10.343, 9.311, 11.147], [1.434, 5.52, 10.961], [6.75, 1.205, 13.296], [4.299, 10.333, 10.496], [0.422, 7.996, 5.135], [1.764, 3.051, 10.433], [6.302, 6.142, 10.934], [5.185, 6.489, 9.847], [3.931, 3.467, 7.045], [6.352, 2.299, 7.145], [4.395, 0.877, 6.234], [0.125, 0.099, 5.077], [2.744, 9.601, 5.284], [9.284, 8.687, 14.235], [1.326, 1.433, 10.982], [9.46, 7.758, 5.864], [0.264, 7.788, 11.424], [7.792, 2.586, 6.491], [8.871, 6.288, 5.644], [9.388, 3.858, 12.544], [7.145, 10.134, 13.53], [7.421, 7.569, 12.768], [8.246, 1.367, 5.502], [3.986, 0.297, 12.023], [8.867, 2.793, 7.702], [1.101, 3.386, 13.958], [2.251, 5.004, 8.576], [7.91, 5.144, 8.026], [1.05, 6.579, 12.103], [3.472, 9.816, 8.057], [10.247, 9.448, 9.529], [0.969, 2.173, 18.509], [7.498, 7.504, 18.022], [0.566, 9.148, 23.657], [-0.315, 7.283, 17.786], [-0.472, 5.632, 19.676], [5.083, 3.782, 17.973], [2.28, 5.612, 19.945], [5.808, 5.649, 23.66], [2.265, 9.24, 19.943], [-0.163, 3.806, 17.96], [0.88, 7.397, 21.84], [8.623, 9.152, 23.607], [8.62, 5.657, 23.615], [7.553, 0.37, 18.03], [-0.486, 2.164, 19.893], [4.66, 0.4, 23.228], [3.41, 3.907, 21.647], [7.252, 5.653, 22.138], [5.07, 0.386, 17.949], [3.627, 7.431, 19.555], [3.41, 0.4, 21.642], [6.136, 3.902, 21.844], [6.177, 5.773, 18.144], [6.135, 0.401, 21.844], [2.334, 3.789, 18.042], [3.366, 5.66, 23.605], [7.602, 3.694, 17.739], [-0.192, 0.542, 17.961], [4.664, 3.901, 23.232], [3.623, 0.392, 19.515], [6.134, 7.402, 21.846], [3.692, 3.91, 19.534], [0.883, 0.4, 21.84], [8.662, 0.401, 21.654], [8.622, 2.151, 23.609], [5.809, 9.152, 23.66], [0.881, 3.904, 21.834], [1.998, 9.149, 22.124], [3.367, 9.152, 23.597], [8.939, 0.383, 19.531], [1.032, 9.194, 18.142], [-0.582, 0.399, 23.235], [8.662, 3.904, 21.655], [4.66, 7.401, 23.232], [5.013, 7.562, 17.968], [-0.582, 3.9, 23.236], [2.253, 7.46, 18.137], [-0.584, 7.398, 23.238], [7.529, 9.176, 20.027], [0.564, 5.646, 23.658], [4.802, 9.191, 19.882], [0.565, 2.153, 23.651], [4.758, 5.68, 19.625], [1.373, 5.83, 16.206], [6.209, 2.111, 18.433], [2.001, 5.651, 22.127], [7.25, 9.151, 22.136], [3.368, 2.152, 23.596], [8.881, 3.914, 19.437], [5.809, 2.151, 23.656], [4.786, 2.115, 19.847], [-0.485, 9.109, 19.574], [7.252, 2.151, 22.134], [8.915, 7.345, 19.469], [1.999, 2.153, 22.122], [2.276, 2.124, 20.026], [7.499, 2.182, 19.965], [8.663, 7.398, 21.654], [7.502, 5.575, 19.833], [1.058, 5.585, 18.187], [6.235, 9.184, 18.491], [3.41, 7.4, 21.644], [1.947, 0.729, 14.969], [2.294, 0.492, 17.948], [-0.11, 7.226, 15.622], [7.256, 0.245, 9.661], [3.38, 4.137, 15.66], [2.747, 1.353, 12.017], [6.789, 2.096, 14.604], [3.891, 3.92, 12.196], [3.628, 7.641, 15.709], [4.944, 6.955, 13.038], [6.068, 5.616, 16.159], [8.99, 0.545, 15.721], [7.325, 4.187, 15.348], [1.009, 9.006, 16.13]]}, "run_times": ["melt and quench of 2 cells with the learned potential PET-MAD, 64 runs (158 atoms): 3,027 to 5,849 s each on 4 vCPUs (AMD EPYC).", "r²SCAN relaxation, 123 runs (158 atoms): 144 to 1,060 s each on 16 vCPUs (AMD EPYC, Intel Xeon).", "HSE06 single point, 4 runs (158 atoms): 428 to 952 s each on 16 vCPUs (AMD EPYC, Intel Xeon)."]}